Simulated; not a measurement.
{"formula": "La2Rh4PdGe3", "space_group": "P-4m2", "property": "optical response and colour of a metal", "method": {"name": "r²SCAN", "program": "dft", "known_error": "In our tests on 21 metals, its reflectance near 633 nm missed the measured one by 4 percentage points in the median, but by 19 to 28 in copper, TiN and AuAl₂, and in an earlier test by 38 in VN."}, "notes": ["The spectrum is that of independent particles, without local fields or spin–orbit coupling. The free electrons' damping isn't calculated, but taken as 0.1 eV. The transitions between bands are smeared by 0.1 eV, and their lifetimes, which would smooth peaks and dips, are left out.", "A reflectance is a flat surface's at normal incidence, and the colour is that of its mirror reflection in daylight. They and ε are means over polarisations. The film is free-standing and has that mean ε, and the sunlight is AM1.5G. The sphere is far smaller than the wavelength, and a value for a range is a mean over photon energy.", "r²SCAN misplaces the f levels of La, so the transitions from or to them are unreliable.", "The lowest plasmon is taken as the first energy at which ε₁ rises through zero with an ε₂ under 2, or under 5 if that zero is sharp. The strongest peak of energy loss can lie far higher. Over 8 eV ε₁ often grazes zero, so the plasmon can be many eV wide, and another zero could have counted. Its energy hasn't been tested against measurement."], "values": {"unscreened_plasma_energy_of_free_electrons_eV": 3.07, "least_unscreened_plasma_energy_over_polarisations_eV": 2.01, "polarisation_of_plasmon_and_onset": "across c", "lowest_plasmon_eV": 14.33, "interband_onset_eV": null, "reflectance_percent": {"450 nm": 47, "550 nm": 53, "633 nm": 56, "650 nm": 56}, "permittivity_at_633_nm": {"ε1": -2.2, "ε2": 20}, "interband_ε2": {"0.5 eV": 82, "0.75 eV": 43, "1 eV": 39, "1.25 eV": 31, "1.5 eV": 24, "2 eV": 19, "3 eV": 12, "5 eV": 7.6}, "plasmonic_quality_−ε1/ε2_at_633_nm": 0.11, "colour_CIELAB": {"L*": 78, "a*": 1, "b*": 6, "C*": 7}, "sunlight_absorbed_by_an_opaque_piece_percent": 43, "daylight_through_a_10_nm_film_percent": 27, "width_of_hyperbolic_range_eV": 0.0, "absorption_of_a_small_sphere_in_water_um2_per_um3": {"400 to 700 nm": 17, "700 to 1350 nm": 5.2}, "mean_interband_ε2_from_800_to_2500_nm": 39}, "structure": {"cell": {"a": 4.192, "c": 10.616}, "sites": [["La", "2g", 0, 0.5, 0.2593], ["Rh", "1a", 0, 0, 0], ["Rh", "1b", 0.5, 0.5, 0], ["Rh", "2g", 0, 0.5, 0.6489], ["Pd", "1c", 0.5, 0.5, 0.5], ["Ge", "1d", 0, 0, 0.5], ["Ge", "2g", 0, 0.5, 0.8784]], "relaxed_in": "r²SCAN", "starting_structure": "a calculated one from the Alexandria database"}, "ground_state": {"method": "r²SCAN", "program": "dft", "energy_above_hull_meV_per_atom": 66, "magnetic_order": "none"}, "notes_on_the_results": {"notes": ["The free electrons' plasma energy is 3.07 eV (3.5 across c and 2.0 along c). The plasmon is given for light polarised across c, where the crystal conducts best. That polarisation's ε₁ first rises through zero at 1.39 eV, but with an ε₂ of 26 that is too damped to count as a plasmon. The lowest zero that is sharp, or has little loss, is the plasmon at 14.33 eV.", "For light polarised across c, the ε₂ of the transitions between bands is already over 1 at 0.3 eV, the lowest energy that is looked at, so no onset is given. A clear window, in which it stays under 1 just above the plasmon, is looked for only where the plasmon lies under 5 eV.", "At 633 nm, depending on the polarisation, it reflects 57% across c and 53% along c, a contrast of 5 points by the unrounded values.", "The absorption of a small sphere of it in water has no strong, clear peak between 0.5 and 5 eV, but rises to 59 μm² per μm³ by 5 eV. The sphere's plasmon needs ε₁ near −3.5 and a small ε₂.", "From 3.71 eV to 4.68 eV, ε₁ is negative for one polarisation and positive for another, and that is the widest of several such stretches. But to count as hyperbolic it has to be larger in size than ε₂ in both, and no such range is 0.05 eV wide. Within that stretch it comes nearest at 3.92 eV, where ε is −1.3 + 9.8i across c and 1.3 + 9.0i along c."]}, "run_times": {"this_property": ["r²SCAN single point with independent-particle optics (10 atoms, 324 k-points, 162-point k-mesh for the optics, 182 bands, k·p interpolation between the k-points): 2.0 min on 4 vCPUs (AMD EPYC)."]}}